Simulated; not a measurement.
{"formula": "BaSrAs2", "space_group": "P-62m", "property": "band gap", "method": {"name": "HSE06, without phonons or spin–orbit coupling, but for the values that name the coupling", "program": "dft"}, "notes": ["In our tests on 16 gaps under 4 eV, HSE06 with the coupling was 0.2 eV narrower than measured on average, and it can be 1 eV narrower in an ionic crystal."], "values": {"band_gap_eV": 0.92, "gap_type": "indirect", "valence_top_at": "Γ", "conduction_bottom_at": "A", "least_direct_gap_eV": 1.28, "least_direct_gap_at": "A", "band_gap_with_spin_orbit_eV": 0.84}, "structure": {"cell": {"a": 8.446, "c": 6.439}, "sites": [["Ba", "3f", 0.3595, 0, 0], ["Sr", "3g", 0.6901, 0, 0.5], ["As", "2e", 0, 0, 0.1976], ["As", "4h", "1/3", "2/3", 0.3052]], "relaxed_in": "r²SCAN+rVV10", "starting_structure": "a calculated one from the Open Quantum Materials Database"}, "ground_state": {"method": "r²SCAN+rVV10", "program": "dft", "energy_above_hull_meV_per_atom": 3, "band_gap_eV": 0.56, "magnetic_order": "none"}, "notes_on_the_results": {"notes": ["The gap with spin–orbit coupling is HSE06's, less the 0.08 eV that the coupling takes from the gap in r²SCAN on this structure."], "on_the_method": {"known_error": "In our tests on 27 semiconductors to which it gave under 1 eV, HSE06 missed the measured gap by 0.2 eV on average."}}, "run_times": {"this_property": ["HSE06 single point with band energies (12 atoms, 80 k-points, bands at 4 k-points): 53 s on 16 vCPUs (AMD EPYC).", "r²SCAN single point, 2 runs (12 atoms): 16 s (36 k-points) and 22 s (150 k-points) on 4 vCPUs (AMD EPYC).", "r²SCAN single point with band energies (12 atoms, 80 k-points, bands at 64 k-points): 20 s on 16 vCPUs (AMD EPYC).", "r²SCAN single point with band energies, 2 runs (12 atoms, 80 k-points): 17 s (bands at 6 k-points) and 45 s (bands at 13 k-points) on 4 vCPUs (AMD EPYC).", "r²SCAN+SOC single point with band energies (12 atoms, 80 k-points, with a search for the band edges over many further k-points): 54 s on 16 vCPUs (AMD EPYC).", "Together these used 41 vCPU-minutes.", "Of these, the runs added for a study of the band edges with spin–orbit coupling (methods run: r²SCAN, r²SCAN+SOC) used 26 vCPU-minutes.", "A calculation may also rest on runs that weren't added for it."]}}